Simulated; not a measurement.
{"formula": "Sr8PdGa2", "space_group": "C2/m", "property": "Bader charges", "method": {"name": "r²SCAN+rVV10, with Bader's analysis of the density", "program": "our DFT code", "known_error": "In our tests on over 100 crystals, our DFT code's and VASP's mean charges of an element differed by 0.01 e in the median, and by about 0.3 e at most, in perchlorates, where our DFT code's match a calculation with all the electrons."}, "notes": ["Sites are numbered by element in the order of the structure's list, and are given only where an element's atoms differ by 0.05 e or more.", "A Bader charge is not an oxidation state: in a salt it's usually smaller, and in an alloy it also counts how the atoms share the space.", "Our own script averages the atoms' charges, and gives any maximum of the density on a bond between two like atoms of a non-metal or metalloid to those atoms.", "The remaining notes are on the crystal's structure and ground state.", "r²SCAN+rVV10 can give a metal moments that are too large, or that the real one lacks, and can choose the wrong order."], "caution": "Some of these results are doubtful; see the notes after them.", "structure": {"cell": {"a": 24.257, "b": 4.363, "c": 8.661, "beta": 90.94}, "sites": [["Sr", "4i", 0.1123, 0, 0.5268], ["Sr", "4i", 0.1251, 0, 0.0088], ["Sr", "4i", 0.2577, 0, 0.2811], ["Sr", "4i", 0.4897, 0, 0.7626], ["Pd", "2a", 0, 0, 0], ["Ga", "4i", 0.3431, 0, 0.715]], "relaxed_in": "r²SCAN+rVV10", "starting_structure": "a calculated one from the Alexandria database"}, "values": {"mean_charges_e": null}, "ground_state": {"method": "r²SCAN+rVV10", "program": "our DFT code", "energy_above_hull_meV_per_atom": 60, "magnetic_order": "ferromagnetic", "kind_of_order_is_decided_in_this_method": false}, "notes_on_the_results": {"notes": ["A run for this analysis departs from the ground state's: a moment differs by 0.60 μB. So one of the two isn't converged, or they are in different states. For that reason its figures, which follow, don't count as the crystal's values.", "Bader charges, in e, as each element's mean: Sr +0.86, Pd −2.09 and Ga −2.37.", "Where an element's atoms differ, their charges by site are: Sr1 +0.32, Sr2 +1.07, Sr3 +1.00 and Sr4 +1.02.", "The atoms' regions have mean volumes, in Å³, of: Sr 35.5, Pd 49.6 and Ga 62.2.", "The remaining notes are on the crystal's structure and ground state.", "The magnetic order is undecided, since a rougher run with opposed spins, which are slight within the atomic spheres, ended near or below parallel spins and wasn't followed up."]}, "run_times": {"this_property": ["Our DFT code, r²SCAN+rVV10 single point with Bader charges, 2 runs (11 atoms, 225 k-points, spin-polarised): 5.3 to 5.8 min each on 16 vCPUs (AMD EPYC)."]}}